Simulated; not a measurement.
{"formula": "Sn4TeS3", "space_group": "Pm", "property": "piezoelectric response", "method": {"name": "r²SCAN+rVV10, from the Berry phases and stresses of strained cells, the Born charges and the vibrations at Γ, at 0 K, with the response to a field in r²SCAN", "program": "dft", "known_error": "In our tests of r²SCAN on three crystals like wurtzite, d₃₃ was 2 to 20% from the measured one, and a soft crystal's coefficients, or those whose electrons' and atoms' parts largely cancel, can be much further off."}, "notes": ["The coefficients are the independent ones of one domain, in Voigt's notation, with x along a and y in the plane of a and b. e is for a held strain, and d for a free crystal. Both change sign in the inverted crystal.", "The values leave out spin–orbit coupling.", "The remaining notes are on the crystal's structure and ground state.", "Without spin–orbit coupling, a narrow gap in r²SCAN+rVV10 of a compound of Sb, Te, Hg or Tl can be too wide as well as too narrow."], "caution": "Some of these results are doubtful; see the notes after them.", "structure": {"cell": {"a": 4.664, "b": 4.065, "c": 11.295, "beta": 90.16}, "sites": [["Sn", "1a", 0, 0, 0], ["Sn", "1a", 0.1955, 0, 0.4691], ["Sn", "1b", 0.4037, 0.5, 0.7254], ["Sn", "1b", 0.702, 0.5, 0.2116], ["Te", "1a", 0.8493, 0, 0.7415], ["S", "1a", 0.3414, 0, 0.2413], ["S", "1b", 0.351, 0.5, 0.9572], ["S", "1b", 0.8361, 0.5, 0.4359]], "relaxed_in": "r²SCAN+rVV10", "starting_structure": "a calculated one, made by putting other elements into a structure from the Materials Project or the Crystallography Open Database and relaxing it with the learned potential PET-OMat"}, "values": {"largest_longitudinal_e_C_per_m2": 0.81, "largest_longitudinal_d_pC_per_N": 19.5, "largest_shear_d_pC_per_N": 40.2, "size_of_hydrostatic_d_pC_per_N": 10.7, "largest_longitudinal_g_mV_m_per_N": 70.1, "largest_thickness_coupling_k2_percent": 4.0, "largest_shear_thickness_coupling_k2_percent": 6.9, "largest_clamped_film_e31f_C_per_m2": 0.73, "largest_harvesting_figure_GPa": 1.9, "e_C_per_m2": {"e11": 0.41, "e12": 0.19, "e13": -0.26, "e15": 0.11, "e24": -0.06, "e26": 0.3, "e31": 0.0, "e32": 0.0, "e33": -0.79, "e35": 0.26}, "d_pC_per_N": {"d11": 17.9, "d12": -2.4, "d13": -10.2, "d15": 5.8, "d24": -2.6, "d26": 7.8, "d31": 8.2, "d32": 0.5, "d33": -18.0, "d35": 12.8}, "elastic_constants_GPa": {"C11": 36.8, "C12": 30.3, "C13": 17.2, "C22": 76.9, "C23": 16.1, "C33": 52.2, "C44": 20.0, "C55": 20.8, "C66": 37.6, "C15": -0.9, "C25": -0.2, "C35": -0.2, "C46": -1.3}}, "ground_state": {"method": "r²SCAN+rVV10", "program": "dft", "energy_above_hull_meV_per_atom": 32, "magnetic_order": "none"}, "notes_on_the_results": {"notes": ["The longitudinal e is largest in size along (x, y, z) = (−0.10, 0.00, 1.00), at −0.81 C/m². Of that, −0.11 comes from the electrons with the atoms held, and −0.70 from the atoms' shifts, to which the vibration at 118 cm⁻¹ (57% Sn and 38% Te, by kinetic energy) gives −0.76.", "A plate's most nearly longitudinal thickness vibration has a coupling k² of up to 4.0%, with the plate's normal along (x, y, z) = (−0.10, 0.00, 0.99). Along it, the static permittivity with the cell held is 33.9, and the stiffness against stretching is 52 GPa. A shear thickness vibration's k² is up to 6.9%, with the normal along (x, y, z) = (0.60, 0.00, 0.80). Its motion is along (x, y, z) = (0.84, 0.00, −0.55), with an e of 0.56 C/m² in size and a stiffness at zero field of 13.9 GPa. The static permittivity along that normal is 34.3.", "In a film that its substrate holds in the plane, the transverse coefficient e₃₁,f, which is the charge on its faces for a stretch in the plane, is up to 0.73 C/m² in size, with the film's normal along (x, y, z) = (0.91, 0.00, 0.41). With that normal, e₃₁,f is −0.73 C/m² for a stretch along (x, y, z) = (−0.41, 0.00, 0.91), against −0.22 for one across that. Of the −0.73, +0.04 comes from the electrons with the atoms held, and −0.77 from the atoms' shifts, to which the vibration at 118 cm⁻¹ (57% Sn and 38% Te, by kinetic energy) gives −0.70. The harvesting figure e₃₁,f²/ε is up to 1.9 GPa, with the normal along (x, y, z) = (0.92, 0.00, 0.39), where the film's relative permittivity is 32.0.", "In size, the largest longitudinal d is 19.5 pC/N, along (x, y, z) = (0.98, 0.00, 0.21). The largest voltage coefficient g of a plate with electrodes on its faces, which is d over the free crystal's permittivity, both along its normal, is 70.1 mV m/N, along (x, y, z) = (0.99, 0.00, 0.15). The largest shear coefficient of any cut is 40.2 pC/N in size, with the field along (x, y, z) = (0.60, 0.00, 0.80), and the shear in a plane that contains the field. The hydrostatic coefficient, which is the polarisation that an equal pressure on all sides gives, is 10.7 pC/N in size.", "A run warned that its k-mesh is coarse for the Berry phase, since the states at two neighbouring points overlap by only 0.79. So e and the figures that follow from it may be off, by an amount that we haven't tested."]}, "run_times": {"this_property": ["r²SCAN+rVV10 finite-difference Γ-point phonons with their ground state (8 atoms, 100 k-points): 8 s on one H100 GPU.", "r²SCAN DFPT permittivity and Born charges with their ground state (8 atoms, 100 k-points, 440-point k-mesh for the density and further k-points of its own for the field's response): 14 min on 4 vCPUs (Intel Xeon 6975P-C).", "r²SCAN+rVV10 single point with Berry-phase polarisation, 4 runs (8 atoms, 440 k-points): 12 to 20 s each on 16 vCPUs (AMD EPYC), summing to 65 s.", "r²SCAN+rVV10 single point with Berry-phase polarisation, 5 runs (8 atoms, 440 k-points): 22 to 89 s each on 4 vCPUs, summing to 4.9 min.", "Together these used 91 vCPU-minutes and 8 s of an H100."]}}